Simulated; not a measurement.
{"material": "amorphous SiO₂/largely crystalline HfO₂ with an oxide layer of 75% Gd and 25% Li", "family": "dipole layers between amorphous silica and largely crystalline hafnia", "design": {"dopant": "Gd", "codopant": "Li", "share": 25}, "added_cations_1e14_per_cm2": {"Gd": 5.44, "Li": 1.81}, "method": "Learned potentials made this structure. NEP89 quenched the two films, and PET-MAD relaxed them, and then, with every mass set to 25 u, melted the middle of the stack at 5000 K, held it at 3200 K for 4.5 ps, cooled it to 1400 K in 9 ps and then to 100 K, and relaxed it. r²SCAN in VASP at 420 eV (PAW, Γ point, dipole correction) then relaxed it for up to 12 steps, towards 0.12 eV/Å. Atoms tagged 0 stayed where the potentials put them, and those tagged 2 moved as one body. A threshold shift is the vacuum step of a blank, which is the same stack with a layer of HfO₂, less this stack's. The learned potential is poor for open 4f shells, so it melted Y in place of Gd, and only the DFT relaxation tells the two apart. There Gd is trivalent, with its 4f electrons held in the core, so their levels are left out of the gap. Our DFT code has no PAW file of Eu, Gd or Yb with 4f in the core, so VASP calculated these cells. The undoped ones are our DFT code's.", "check_against_measurements": "This method missed its check: for six elements, differences between mean shifts were 0.32 V off, where 0.25 was allowed and predicting no change gives 0.44. That supports a large change's direction, and not its size. The other quantities are unchecked. Measured with Gd alone, in other stacks: about −0.35 V from a cap of unknown dose, though +0.11 V without the gate's silicon overlayer (Caraveo-Frescas et al., Applied Physics Letters, 2012). No measured shift was compared for Li.", "limits": "There is no silicon channel, gate metal or fixed charge, and the layer was put at the interface by hand. The potentials have no explicit long-range electrostatics. PET-MAD's energies favour large dipoles more than r²SCAN's do, so it probably exaggerates differences between layers. The slab's free faces can set its gap. The melt's height is fixed by an assumed volume for each oxide, which the added thickness mostly repeats.", "note": "This is one small glass. Its step scatters from glass to glass by 0.6 to 1.2 V, depending on the layer, so only the mean of many is a prediction. A state's shares are of its weight inside VASP's PAW spheres, and another division would give other shares.", "zero_of_the_shifts": "The blank only adds HfO₂ to HfO₂, which should shift nothing, yet its vacuum step lies 0.26 ± 0.05 V from that of the stack with no layer, for an unknown cause. So the zero of these shifts is unsure by about that much, and those from the blank were mostly more negative than the measured ones.", "threshold_shift_of_all_cells_V": {"mean": -0.629, "standard_error": 0.085, "cells": 126, "mean_from_the_stack_with_no_layer": -0.366}, "r2SCAN": {"vacuum_step_hafnia_less_silica_eV": -0.902, "slab_gap_eV": 4.07, "highest_filled_state_shares": {"O": 0.91, "Si": 0.0, "Hf": 0.01, "Gd": 0.07, "Li": 0.0}, "lowest_empty_state_shares": {"O": 0.14, "Si": 0.0, "Hf": 0.86, "Gd": 0.0, "Li": 0.0}, "threshold_shift_V": -0.066, "largest_force_left_eV_per_angstrom": 0.084, "dopants": {"Gd": {"effective_coordination_number": 4.95, "oxygen_bond_angstrom": 2.265, "share_of_its_oxygens_on_Si": 0.29, "share_of_its_oxygens_on_Hf": 0.75}, "Li": {"effective_coordination_number": 3.15, "oxygen_bond_angstrom": 1.899, "share_of_its_oxygens_on_Si": 0.29, "share_of_its_oxygens_on_Hf": 0.57}}, "Si_O_Si_bridges": 44, "oxygens_on_one_Si": 8, "O_O_bonds": 0}, "structure_from_the_learned_potentials": {"cell_angstrom": [10.5, 10.5, 29.0], "elements": "O O O Si O O Si O O Si Si Si O O Si Si O Si O Si O Si Si Si O O Si O Si O O O Si Si O O Si O O Si O O Si O O O O O O O O O O Si O Si Si O O Si O O O O O O O O Si O O O O Hf Hf O O O O O O O O Hf Hf O O Hf O O O Hf O O O O Hf Hf O O O O Hf O Hf O O O Hf O Hf Hf O O O O O Hf Hf Hf O O O Hf Hf O O Hf O Hf O O O Hf O Hf O O O O Hf O Hf O O O Gd O O O O Gd Gd O O Li O O Li Gd Gd Gd", "tags": "011011110011110001000010000011011101011110111101000011001110011110001010212112212221211212111111112222111222212212111221122122111222221121122211111111111111111111", "positions_angstrom": [[9.99, 1.163, 5.454], [6.632, 1.277, 11.072], [6.431, 8.903, 13.426], [6.334, 0.602, 7.244], [10.208, 8.37, 9.44], [7.157, 5.262, 12.753], [6.994, 4.138, 13.861], [0.147, 8.959, 12.041], [8.33, 4.993, 7.947], [7.31, 4.896, 9.211], [0.49, 1.82, 9.339], [4.541, 8.993, 9.853], [8.461, 9.897, 10.786], [10.219, 2.928, 10.238], [10.016, 8.405, 7.835], [2.273, 7.023, 7.064], [2.165, 5.665, 6.166], [7.978, 5.717, 11.415], [5.89, 4.426, 8.53], [10.462, 2.546, 6.243], [2.137, 4.033, 8.236], [7.879, 7.685, 6.021], [6.162, 10.268, 14.256], [8.198, 4.75, 6.33], [9.816, 9.944, 7.334], [5.176, 10.099, 6.692], [4.969, 8.501, 6.914], [7.59, 0.715, 6.226], [5.529, 1.884, 12.142], [7.248, 6.327, 9.98], [8.616, 7.689, 7.458], [4.216, 2.194, 11.234], [0.078, 4.119, 11.258], [10.06, 9.483, 10.642], [2.608, 6.528, 8.589], [7.798, 4.136, 10.543], [9.007, 10.452, 6.009], [5.271, 6.974, 12.045], [3.752, 5.393, 10.463], [7.09, 10.462, 10.249], [2.344, 0.462, 11.817], [3.49, 7.952, 6.47], [3.771, 6.717, 11.459], [9.634, 5.413, 11.666], [0.109, 0.367, 9.942], [7.482, 10.384, 17.684], [8.546, 9.016, 5.257], [0.435, 3.356, 12.671], [6.987, 0.029, 8.609], [0.841, 7.789, 7.113], [8.214, 6.169, 5.487], [1.482, 3.083, 5.883], [3.492, 8.119, 10.672], [6.513, 8.007, 12.108], [6.249, 7.796, 6.176], [5.566, 3.624, 7.131], [2.463, 5.145, 9.436], [7.963, 7.381, 11.969], [2.124, 1.85, 9.557], [2.477, 4.132, 6.651], [10.492, 2.224, 7.826], [5.787, 3.191, 13.118], [6.029, 9.145, 10.757], [4.033, 0.011, 9.728], [6.564, 4.818, 15.286], [5.664, 2.043, 7.444], [4.088, 3.887, 6.503], [4.992, 8.235, 8.503], [3.12, 1.106, 10.609], [6.736, 4.058, 6.083], [1.304, 4.922, 10.533], [9.41, 3.754, 5.9], [3.514, 0.428, 21.729], [8.469, 0.314, 19.445], [2.101, 5.685, 22.214], [7.304, 5.568, 20.152], [3.14, 9.142, 17.814], [8.722, 2.186, 23.693], [8.724, 9.182, 23.695], [10.097, 9.681, 19.434], [0.986, 0.435, 21.928], [6.237, 3.936, 21.929], [0.664, 9.186, 23.741], [7.013, 7.339, 19.333], [10.018, 0.434, 23.321], [4.983, 3.783, 18.634], [1.465, 5.085, 14.466], [2.102, 9.185, 22.214], [1.513, 0.863, 17.778], [8.723, 5.686, 23.696], [2.323, 5.767, 20.147], [0.458, 2.748, 17.583], [7.467, 2.11, 20.037], [7.461, 9.164, 20.105], [3.953, 4.975, 15.707], [9.255, 1.632, 18.03], [3.232, 7.515, 19.334], [8.32, 3.873, 19.471], [8.766, 7.429, 21.736], [3.472, 9.183, 23.687], [8.766, 0.43, 21.738], [0.664, 2.186, 23.742], [1.492, 9.39, 16.483], [2.09, 9.089, 20.153], [3.189, 4.056, 19.445], [6.238, 0.437, 21.928], [3.513, 3.932, 21.731], [0.985, 3.935, 21.926], [4.766, 7.435, 23.316], [6.514, 6.849, 17.398], [7.354, 9.186, 22.221], [2.1, 2.186, 22.213], [1.253, 7.365, 18.282], [5.912, 2.185, 23.742], [5.134, 8.116, 19.309], [7.54, 4.364, 17.719], [10.202, 3.782, 19.16], [4.765, 0.434, 23.314], [10.018, 3.934, 23.32], [10.176, 4.065, 14.547], [4.57, 0.751, 18.759], [0.987, 7.434, 21.928], [6.239, 7.436, 21.93], [5.424, 5.067, 17.077], [4.766, 3.935, 23.315], [5.912, 5.684, 23.743], [10.361, 4.524, 16.578], [8.837, 0.659, 16.224], [2.173, 3.794, 17.779], [7.352, 2.186, 22.22], [3.471, 2.183, 23.684], [3.473, 5.686, 23.685], [0.666, 5.684, 23.74], [10.018, 7.434, 23.32], [2.371, 2.263, 20.061], [10.487, 7.838, 19.684], [3.515, 7.431, 21.729], [3.806, 6.044, 18.05], [2.113, 10.358, 14.975], [8.763, 3.933, 21.738], [7.353, 5.686, 22.222], [5.912, 9.187, 23.742], [2.734, 0.403, 19.288], [1.433, 7.656, 15.462], [10.003, 9.658, 16.237], [2.729, 6.46, 12.64], [1.981, 5.754, 16.561], [9.467, 5.98, 14.565], [5.281, 0.7, 13.226], [10.332, 2.083, 15.562], [8.338, 3.315, 14.116], [0.664, 7.139, 13.466], [5.334, 9.642, 17.585], [7.563, 0.413, 14.718], [5.169, 10.085, 15.498], [3.755, 0.822, 14.763], [8.97, 7.114, 18.605], [2.842, 2.391, 14.09], [5.682, 2.134, 19.189], [3.369, 4.35, 13.729], [1.274, 1.175, 13.495], [8.532, 5.965, 16.559]]}, "structure_after_r2SCAN": {"cell_angstrom": [10.5, 10.5, 29.0], "elements": "O O O Si O O Si O O Si Si Si O O Si Si O Si O Si O Si Si Si O O Si O Si O O O Si Si O O Si O O Si O O Si O O O O O O O O O O Si O Si Si O O Si O O O O O O O O Si O O O O Hf Hf O O O O O O O O Hf Hf O O Hf O O O Hf O O O O Hf Hf O O O O Hf O Hf O O O Hf O Hf Hf O O O O O Hf Hf Hf O O O Hf Hf O O Hf O Hf O O O Hf O Hf O O O O Hf O Hf O O O Gd O O O O Gd Gd O O Li O O Li Gd Gd Gd", "tags": "011011110011110001000010000011011101011110111101000011001110011110001010212112212221211212111111112222111222212212111221122122111222221121122211111111111111111111", "positions_angstrom": [[9.99, 1.163, 5.454], [6.588, 1.308, 10.992], [6.406, 8.899, 13.383], [6.334, 0.602, 7.244], [10.206, 8.395, 9.446], [7.063, 5.262, 12.648], [6.844, 4.118, 13.725], [0.094, 9.097, 12.057], [8.33, 4.993, 7.947], [7.31, 4.896, 9.211], [0.458, 1.826, 9.314], [4.528, 8.992, 9.837], [8.414, 9.896, 10.792], [10.17, 2.981, 10.113], [10.016, 8.405, 7.835], [2.273, 7.023, 7.064], [2.165, 5.665, 6.166], [7.964, 5.73, 11.385], [5.89, 4.426, 8.53], [10.462, 2.546, 6.243], [2.137, 4.033, 8.236], [7.879, 7.685, 6.021], [5.994, 10.281, 14.119], [8.198, 4.75, 6.33], [9.816, 9.944, 7.334], [5.176, 10.099, 6.692], [4.969, 8.501, 6.914], [7.59, 0.715, 6.226], [5.434, 1.88, 12.016], [7.248, 6.338, 9.955], [8.616, 7.689, 7.458], [4.134, 2.21, 11.099], [0.024, 4.107, 11.189], [10.01, 9.519, 10.628], [2.608, 6.528, 8.589], [7.811, 4.133, 10.527], [9.007, 10.452, 6.009], [5.25, 6.99, 11.998], [3.757, 5.389, 10.454], [7.058, 10.467, 10.233], [2.347, 0.339, 11.674], [3.49, 7.952, 6.47], [3.746, 6.729, 11.443], [9.631, 5.445, 11.586], [0.025, 0.414, 9.954], [7.252, 10.308, 17.404], [8.546, 9.016, 5.257], [0.272, 3.24, 12.547], [6.987, 0.029, 8.609], [0.841, 7.789, 7.113], [8.214, 6.169, 5.487], [1.482, 3.083, 5.883], [3.468, 8.128, 10.642], [6.498, 8.004, 12.072], [6.249, 7.796, 6.176], [5.566, 3.624, 7.131], [2.467, 5.138, 9.436], [7.964, 7.387, 11.956], [2.084, 1.807, 9.474], [2.477, 4.132, 6.651], [10.492, 2.224, 7.826], [5.647, 3.184, 12.985], [6.008, 9.152, 10.738], [4.051, 0.01, 9.636], [6.371, 4.812, 15.112], [5.664, 2.043, 7.444], [4.088, 3.887, 6.503], [4.992, 8.235, 8.503], [3.093, 1.066, 10.504], [6.736, 4.058, 6.083], [1.329, 4.871, 10.553], [9.41, 3.754, 5.9], [3.124, 0.312, 21.409], [8.164, 0.2, 19.19], [1.712, 5.568, 21.894], [6.959, 5.424, 19.858], [2.885, 9.021, 17.6], [8.332, 2.07, 23.374], [8.334, 9.066, 23.375], [9.741, 9.521, 19.206], [0.596, 0.319, 21.609], [5.848, 3.82, 21.609], [0.275, 9.07, 23.421], [6.723, 7.218, 19.108], [9.628, 0.318, 23.001], [4.697, 3.657, 18.394], [1.277, 4.973, 14.238], [1.713, 9.068, 21.894], [1.224, 0.704, 17.553], [8.333, 5.57, 23.376], [1.935, 5.655, 19.84], [0.218, 2.635, 17.407], [7.13, 1.991, 19.747], [7.06, 9.094, 19.793], [3.757, 4.823, 15.502], [9.026, 1.518, 17.857], [2.93, 7.394, 19.09], [8.022, 3.739, 19.212], [8.376, 7.313, 21.416], [3.082, 9.066, 23.367], [8.376, 0.314, 21.418], [0.274, 2.07, 23.422], [1.241, 9.265, 16.294], [1.737, 8.967, 19.862], [2.907, 3.955, 19.182], [5.848, 0.321, 21.608], [3.123, 3.816, 21.411], [0.595, 3.818, 21.606], [4.376, 7.318, 22.996], [6.224, 6.764, 17.196], [6.964, 9.07, 21.902], [1.711, 2.07, 21.893], [0.971, 7.304, 17.966], [5.522, 2.069, 23.422], [4.818, 7.932, 19.098], [7.248, 4.229, 17.468], [9.904, 3.71, 18.926], [4.375, 0.318, 22.994], [9.628, 3.818, 23.0], [10.011, 3.947, 14.393], [4.294, 0.624, 18.532], [0.598, 7.318, 21.608], [5.849, 7.32, 21.61], [5.181, 4.959, 16.886], [4.376, 3.818, 22.995], [5.523, 5.568, 23.423], [10.152, 4.411, 16.392], [8.647, 0.585, 16.034], [1.937, 3.634, 17.522], [6.963, 2.07, 21.9], [3.081, 2.067, 23.364], [3.083, 5.57, 23.366], [0.276, 5.568, 23.42], [9.628, 7.318, 23.0], [2.022, 2.151, 19.76], [10.22, 7.703, 19.398], [3.125, 7.314, 21.409], [3.544, 5.888, 17.87], [1.921, 10.204, 14.8], [8.373, 3.817, 21.418], [6.963, 5.569, 21.902], [5.522, 9.071, 23.422], [2.463, 0.284, 19.047], [1.239, 7.56, 15.256], [9.764, 9.553, 15.97], [2.671, 6.475, 12.582], [1.746, 5.634, 16.34], [9.313, 5.86, 14.382], [5.14, 0.652, 13.025], [10.129, 1.989, 15.412], [8.165, 3.26, 13.978], [0.502, 7.051, 13.28], [5.113, 9.487, 17.39], [7.348, 0.518, 14.557], [4.954, 10.059, 15.307], [3.518, 0.705, 14.614], [8.674, 6.997, 18.38], [2.627, 2.226, 13.89], [5.422, 2.017, 18.812], [3.191, 4.185, 13.501], [1.046, 0.939, 13.269], [8.279, 5.877, 16.329]]}, "run_times": ["melt and quench of 2 cells with the learned potential PET-MAD, 64 runs (162 atoms): 2,185 to 7,418 s each on 4 vCPUs (AMD EPYC, Intel Xeon).", "r²SCAN relaxation in VASP, 126 runs (162 atoms): 1,263 to 5,955 s each on 16 vCPUs (AMD EPYC, Intel Xeon).", "HSE06 single point in VASP, 4 runs (162 atoms): 1,555 to 2,656 s each on 16 vCPUs (AMD EPYC)."]}